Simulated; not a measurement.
{"formula": "Rb2HfCl4F2", "space_group": "C2/m", "property": "refractive index and optical absorption", "method": {"name": "r²SCAN+rVV10 by independent particles, moved to HSE06's gap, without excitons, local fields, phonons or spin–orbit coupling", "program": "dft", "known_error": "In our tests on 54 crystals with direct gaps over 1.2 eV, it missed the refractive index measured below the gap by 3% on average, while Abbe numbers were about a quarter too high, and absorption near the edge was often only half the measured."}, "notes": ["The onsets rest on HSE06's gap, which is too narrow in such halides, and leave out excitons, which lower a real edge and so take back part of that error. In our tests on five, that gap lay from 1.5 eV under the measured edge of absorption to 0.3 above it.", "The remaining notes are on the crystal's structure and ground state.", "The gap of a halide in r²SCAN+rVV10 is typically 25 to 35% too narrow, by our tests."], "values": {"refractive_index_at_long_wavelengths": 1.68, "electronic_permittivity": 2.82, "refractive_index_at_589_nm": 1.7, "refractive_index_at_589_nm_by_polarisation": {"at 49° from c": 1.64, "at 38° from a": 1.73, "along b": 1.74}, "birefringence_at_long_wavelengths": 0.091, "birefringence_at_589_nm": 0.102, "abbe_number": 44, "onset_of_direct_absorption_at_1_per_μm_eV": 5.89, "onset_above_band_gap_eV": 0.21, "onset_of_direct_absorption_at_10_per_μm_eV": 5.98, "direct_absorption_at_589_nm_per_μm": 0, "efficiency_of_an_ideal_solar_cell_0.5_μm_thick_by_direct_absorption_percent": 0.0}, "structure": {"cell": {"a": 11.284, "b": 7.103, "c": 5.592, "beta": 101.02}, "sites": [["Rb", "4i", 0.332, 0, 0.6746], ["Hf", "2a", 0, 0, 0], ["Cl", "8j", 0.0988, 0.2487, 0.7994], ["F", "4i", 0.1395, 0, 0.2727]], "relaxed_in": "r²SCAN+rVV10", "starting_structure": "a calculated one from the Alexandria database"}, "ground_state": {"method": "r²SCAN+rVV10", "program": "dft", "energy_above_hull_meV_per_atom": 22, "magnetic_order": "none"}, "notes_on_the_results": {"notes": ["Every transition is moved up by 0.95 eV, which makes the least direct gap 5.71 eV, as in HSE06. The band gap in HSE06 is 5.69 eV, and without phonons nothing is absorbed between the two.", "The transition across r²SCAN+rVV10's least direct gap, at Γ, is forbidden or nearly so: its Kane energy 2|p|²/m is under 0.01 eV. The first transition at that point whose mean Kane energy is 1 eV or more lies 0.25 eV higher.", "Some polarisation reaches 1 per μm at 5.83 eV, and at 6.99 eV all of them do, a spread of 1.16 eV. The first polarisation lies along b and the last at 49° from a, 90° apart.", "Up to 13 eV, the mean ε₂, smoothed by 0.1 eV, has 5 peaks, of which the lowest in energy and the most prominent are 2.1 at 6.6 eV, 1.6 at 7.2 eV, 3.6 at 9.5 eV and 3.9 at 10.6 eV."]}, "run_times": {"this_property": ["HSE06 single point with band energies (9 atoms, 36 k-points, bands at 4 k-points): 17 s on 16 vCPUs (AMD EPYC).", "r²SCAN+rVV10 single point with independent-particle optics (9 atoms, 72 k-points, 89 bands, k·p interpolation between the k-points): 38 s on 4 vCPUs (Intel Xeon).", "r²SCAN+rVV10 single point with independent-particle optics (9 atoms, 72 k-points, 1 k-point for the optics, 29 empty bands): 21 s on 4 vCPUs (Intel Xeon).", "Together these used 8.5 vCPU-minutes."]}}